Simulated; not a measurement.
{"fragment": "CH3N(CH)CCHN(CH2)CH2", "formula": "C6H9N2", "face": "δ-Ni₂Si(100)", "about": "Part of a network of reactions for the thermal atomic layer deposition of Ni2Si on itself. The slab was cut from the crystal at rev-vdW-DF2's lattice (a = 5.016, b = 3.715, c = 7.040 Å), and is 6.9 Å thick, with its lowest 44% of atoms held and Ni outermost. In rev-vdW-DF2 it had the lowest surface energy, by only 1 to 3%, of 57 endings of 9 low-index faces that aren't polar, each in its smallest cell, at chemical potentials midway between those of the film's equilibria with its two neighbouring solids. In rev-vdW-DF2's tests of this slab with Cl, CO and an adatom, a finer k-mesh than the energies' moved an energy of adsorption by up to 0.007 eV (0.5%), a wider cell (where the site was the same) by 0.009 eV (0.7%), and more held layers by 0.07 eV (5.0%), where the percentages are of those energies' mean size. The film is taken to be this form of the crystal, though it may grow in another, or be amorphous.", "method": "Plane-wave PAW DFT. rev-vdW-DF2 made the structures and vibrations, from starts that learned potentials proposed, and r²SCAN+rVV10, optB88-vdW and RPBE are single points on those structures. optB88-vdW is close kin to rev-vdW-DF2, so their agreement shows little, and RPBE has no dispersion, so it binds large fragments too weakly. A star marks what is adsorbed. Each fragment is alone in its cell on a clean face, where a film that grows is crowded and rough. Energies are electronic, with no zero-point energy unless they say so. The slab is Ni48Si24, with its lowest 32 atoms held, in a cell of 1.05 nm² by 25 Å, with a dipole correction. Its k-mesh is 2×2 shifted for structures and 3×3 for energies, which are extrapolated from a Gaussian smearing of 0.2 eV. Each energy had a search for lower electronic states. rev-vdW-DF2's also tested for a magnet, and the other methods have spin only where it found one. Free molecules and solids were relaxed in rev-vdW-DF2 too, in cells and meshes of their own, and each method has one cutoff for them and the slab. Atoms count as bonded within 1.22 times the sum of their covalent radii plus 0.1 Å, and hollows of different stacking aren't told apart. Wavenumbers are with the slab held still, so by the reduced mass the stretch of a bond to one of its atoms is too low, by up to about half where that atom is much the lighter.", "search": "The learned potential PET-MAD relaxed 112 starts, which were made by docking it at random sites. It then tried 96 changes to the lowest. Another learned potential relaxed 144 more starts. DFT relaxed 5 of the proposed structures.", "known_errors": ["Against 9 binding energies of H, O and small molecules on Ru, Rh and Ir, derived from measurements, the mean absolute error was 0.33 eV (29% of the mean size) in rev-vdW-DF2, 0.49 (43%) in r²SCAN+rVV10, 0.33 (29%) in optB88-vdW and 0.29 (25%) in RPBE. In rev-vdW-DF2, all of them were too strong. RPBE's error is mostly that of NH₃ and two alkanes, which it binds too weakly or not at all. In rev-vdW-DF2, 7 differences between them of over 0.2 eV (0.61 on average) were 25% off, and 100% had the right sign. So rev-vdW-DF2 missed our pass mark (0.2 eV and 25%, with differences under 50% off and 85% right in sign). Trends between faces are barely tested. No measured case had a halogen, a precursor or a large ligand, or was on Mo or a compound.", "A random 75 early fragments were searched again, about three times as hard and from another seed. In rev-vdW-DF2 that found a state over 0.1 eV lower (3% of a mean formation energy) in 6 of them, by at most 0.8 eV. The larger ones among them had had about 50 to 65 starts on PET-MAD, where later ones have 112."], "first_starts_that_became_something_else_on_PET-MAD": {"cyclo[CH2CH2N(CHCN(CH)(CH3))]*": 3, "cyclo[C(N(CH)(CH3))CH2N(CH2)CH]*": 1, "cyclo[CCHN(CH2)2CHN(CH3)]*": 1, "cyclo[C(CHN(CH2)2)CHN(CH3)]*": 1}, "formation_energy_eV": {"reaction": "6 CH4(g) + 2 NH3(g) → CH3N(CH)CCHN(CH2)CH2* + 10.5 H2(g)", "rev-vdW-DF2": 7.34, "r²SCAN+rVV10": 8.25, "optB88-vdW": 7.41, "RPBE": 10.19, "range": "2.85 eV, 34% of their mean size (0.91 eV without RPBE)", "signs": "agree"}, "in_rev-vdW-DF2": {"bonded": "C to 2 Ni (×2); C to 1 Ni (×3)", "bonds_to_the_slab_Å": {"C1–Ni(s)": [1.97, 2.02], "C8–Ni(s)": [1.95, 2.02], "C9–Ni(s)": [2.12], "C12–Ni(s)": [2.05], "C15–Ni(s)": [1.99]}, "own_bonds_Å": {"C1–N3": 1.39, "N3–C4": 1.47, "N3–C8": 1.41, "C8–C9": 1.44, "C9–N11": 1.4, "N11–C12": 1.42, "N11–C15": 1.43}, "bader_charge_e": -0.65, "bader_charges_e": {"C1": 0.1, "N3": -1.06, "C4": 0.32, "C8": 0.11, "C9": 0.27, "N11": -1.08, "C12": 0.2, "C15": 0.2}, "work_function_eV": {"clean": 4.95, "with_it": 3.75}, "d_band_centre_of_the_bonded_atoms_when_clean_eV": -1.48, "largest_move_of_a_slab_atom_Å": 0.51, "wavenumbers_cm-1": "73 123 140 149 194 230 270 290 314 339 372 391 451 496 500 521 567 643 648 678 687 722 844 871 907 969 1010 1067 1076 1085 1116 1179 1228 1241 1313 1329 1372 1381 1401 1424 1432 1445 2929 2931 2948 2950 3011 3015 3048 3056 3058", "poses_and_their_eV_above_it_on_the_structures_mesh": [["C to 2 Ni (×2); C to 1 Ni (×3)", 0.0], ["C to 2 Ni (×2); C to 1 Ni (×3)", 0.14], ["C to 2 Ni (×2); C to 1 Ni (×2)", 0.16], ["C to 1 Ni (×3); C to 1 Ni and 1 Si; C to 1 Si", 0.26]], "structure_Å": "C1 0.00 0.00 1.28; H2 0.63 -0.43 2.07; N3 -0.88 0.90 1.87; C4 -0.87 0.97 3.34; H5 -1.53 0.21 3.77; H6 -1.20 1.96 3.66; H7 0.16 0.80 3.70; C8 -1.81 1.73 1.21; C9 -3.09 1.89 1.83; H10 -3.44 1.16 2.57; N11 -3.88 3.05 1.84; C12 -3.42 4.34 1.46; H13 -2.33 4.41 1.57; H14 -3.97 5.10 2.03; C15 -5.30 2.89 1.90; H16 -5.77 3.69 2.48; H17 -5.57 1.89 2.25; Ni(s) 1.12 0.19 -0.32; Ni(s) -0.54 -1.53 0.07; Ni(s) -1.42 2.63 -0.48; Ni(s) -3.15 0.89 -0.04; Ni(s) -4.03 5.11 -0.33; Ni(s) -5.90 3.28 0.04"}, "run_times": ["a search for a fragment's poses with the learned potential PET-MAD (89 atoms): 701 s on 16 vCPUs (AMD EPYC).", "relaxations with a learned potential, and not DFT (89 atoms): 47 s on one shared H100.", "rev-vdW-DF2 relaxation of a slab, 6 runs (72 to 89 atoms): 23 to 384 s each on 16 vCPUs (AMD EPYC, Intel Xeon).", "rev-vdW-DF2 single point on a slab, with a search for lower electronic states, 3 runs (72 to 89 atoms): 17 to 540 s each on 16 vCPUs (AMD EPYC, Intel Xeon).", "r²SCAN+rVV10 single point on a slab, with a search for lower electronic states, 2 runs (72 to 89 atoms): 100 to 175 s each on 16 vCPUs (AMD EPYC).", "optB88-vdW single point on a slab, with a search for lower electronic states, 2 runs (72 to 89 atoms): 37 to 117 s each on 16 vCPUs (AMD EPYC, Intel Xeon).", "RPBE single point on a slab, with a search for lower electronic states, 2 runs (72 to 89 atoms): 30 to 124 s each on 16 vCPUs (AMD EPYC, Intel Xeon).", "rev-vdW-DF2 force constants of an adsorbate by finite differences in the DFT code, 3 runs (89 atoms): 372 to 1,335 s each on 16 vCPUs (AMD EPYC, Intel Xeon)."]}